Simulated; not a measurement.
{"formula": "NaErO2", "space_group": "C2/c", "property": "phonon spectrum", "method": {"name": "harmonic phonons by finite displacements in r²SCAN", "program": "Our DFT code for the forces and phonopy 4.13 for the interpolation, with our own scripts for the force constants and sums", "known_error": "In our tests of r²SCAN on insulators without moments, the highest optical frequency at Γ, without any longitudinal shift, was typically 1.3% from the measured one (91 crystals) and the entropy at 298 K 1.2% (62), with nine in ten within about 6 and 4%, but one soft polar mode was 30% too low."}, "notes": ["The force constants are from frozen waves at 6 distinct wavevectors, on a superlattice that is at least 11 Å across.", "The LO–TO splitting is from Born charges and ε∞ found by perturbation theory in our DFT code with r²SCAN.", "The optical frequencies at Γ are without the shift of the longitudinal modes.", "The sums over the modes are given whether or not the crystal survives to each temperature, and leave out anharmonicity and thermal expansion.", "The sums also lack the part of the 4f electrons that are held in the core.", "An instability between the calculated wavevectors could be missed, as could a weak one to a uniform strain.", "The Debye temperature is that of a Debye spectrum with the same mean frequency, and can lie far from the usual one, which rests on the sound waves.", "The dispersion's lines are in the reciprocal axes of the conventional cell, and run from Γ up to the wave that doubles the primitive cell. A point with * is interpolated, which is least sure for the lowest branches, and can make a real mode imaginary. At ζ = 0 the longitudinal modes have their shift for that direction.", "Wavevectors q are in the reciprocal axes of the conventional cell. After ≡ comes the shortest equivalent one.", "Our tests of these vibrations against measurement had no crystal with a partly filled 4f shell in the core.", "The remaining notes are on the crystal's structure and ground state.", "Er is calculated as trivalent, with its 4f electrons held in the core, so their moment and levels are left out. Its PAW file is pslibrary's, regenerated with an added f projector that was set by agreement with VASP.", "The gap in r²SCAN is usually too narrow, but the 4f levels that are left out, above all Pr's and Tb's, can really lie inside a wide gap, and make the real one narrower still."], "structure": {"cell": {"a": 6.565, "b": 13.037, "c": 5.847, "beta": 122.92}, "sites": [["Na", "4e", 0, 0.0557, 0.25], ["Na", "4e", 0, 0.8198, 0.25], ["Er", "4e", 0, 0.3067, 0.25], ["Er", "4e", 0, 0.5672, 0.25], ["O", "8f", 0.2056, 0.4365, 0.2082], ["O", "8f", 0.2296, 0.3119, 0.7099]], "relaxed_in": "r²SCAN", "starting_structure": "a measured one from the Crystallography Open Database"}, "values": {"has_imaginary_modes": false, "highest_frequency_cm-1": 598, "optical_frequencies_at_gamma_cm-1": [87, 94, 101, 103, 122, 145, 152, 162, 162, 170, 171, 173, 198, 201, 212, 244, 259, 260, 261, 262, 263, 285, 285, 293, 294, 315, 328, 335, 352, 352, 356, 367, 379, 387, 390, 403, 417, 420, 429, 433, 438, 474, 502, 568, 568], "highest_longitudinal_frequency_at_gamma_cm-1": 595, "frequencies_at_zone_boundary_cm-1": {"q = (1/2, 1/2, 0)": [61, 72, 97, 103, 106, 112, 122, 123, 133, 144, 150, 152, 166, 173, 183, 208, 219, 221, 240, 250, 252, 252, 260, 262, 280, 301, 302, 305, 309, 332, 341, 356, 358, 372, 377, 384, 388, 389, 407, 412, 416, 427, 447, 483, 538, 538, 560, 569], "q = (1, 0, 0) ≡ (0, 1, 0)": [68, 75, 75, 88, 91, 101, 118, 130, 133, 133, 149, 156, 166, 177, 188, 193, 206, 222, 237, 240, 241, 254, 264, 270, 276, 281, 308, 312, 341, 349, 353, 358, 362, 363, 373, 388, 398, 403, 408, 424, 428, 432, 436, 460, 504, 546, 578, 598], "q = (1/2, 1/2, 1/2)": [75, 85, 89, 95, 103, 110, 124, 132, 134, 136, 149, 166, 172, 177, 181, 189, 221, 223, 231, 242, 250, 257, 261, 262, 285, 299, 304, 308, 319, 330, 335, 344, 366, 373, 379, 384, 389, 393, 402, 408, 426, 435, 447, 463, 536, 556, 561, 571], "q = (0, 0, 1/2)": [81, 81, 94, 94, 103, 103, 127, 127, 135, 135, 149, 149, 150, 150, 183, 183, 201, 201, 252, 252, 257, 257, 273, 273, 286, 286, 315, 315, 332, 332, 347, 347, 352, 352, 373, 373, 377, 377, 408, 408, 440, 440, 461, 461, 519, 519, 570, 570], "q = (1, 0, 1/2) ≡ (0, 1, 1/2)": [93, 93, 95, 95, 101, 101, 122, 122, 140, 140, 151, 151, 160, 160, 178, 178, 226, 226, 228, 228, 259, 259, 266, 266, 277, 277, 316, 316, 328, 328, 344, 344, 356, 356, 368, 368, 379, 379, 418, 418, 434, 434, 465, 465, 535, 535, 574, 574]}, "dispersion_cm-1": {"(ζ, 0, 0)": {"ζ = 0": [0, 0, 0, 87, 94, 101, 112, 122, 145, 154, 162, 163, 170, 171, 173, 198, 201, 212, 246, 259, 260, 262, 262, 263, 285, 288, 293, 294, 315, 335, 352, 352, 352, 367, 379, 386, 390, 403, 417, 420, 426, 429, 438, 474, 502, 564, 568, 568], "ζ = 1/2*": [62, 73, 96, 101, 106, 112, 120, 128, 132, 138, 140, 166, 171, 174, 179, 208, 214, 221, 242, 244, 254, 255, 261, 262, 279, 296, 303, 308, 321, 334, 342, 346, 362, 374, 376, 381, 386, 393, 404, 405, 422, 423, 448, 483, 537, 539, 562, 566], "ζ = 1": [68, 75, 75, 88, 91, 101, 118, 130, 133, 133, 149, 156, 166, 177, 188, 193, 206, 222, 237, 240, 241, 254, 264, 270, 276, 281, 308, 312, 341, 349, 353, 358, 362, 363, 373, 388, 398, 403, 408, 424, 428, 432, 436, 460, 504, 546, 578, 598]}, "(0, ζ, 0)": {"ζ = 0": [0, 0, 0, 87, 94, 101, 103, 122, 145, 152, 162, 162, 170, 171, 173, 201, 203, 212, 244, 260, 260, 261, 262, 263, 285, 285, 293, 315, 328, 335, 346, 352, 356, 367, 379, 387, 390, 403, 414, 420, 429, 433, 438, 474, 502, 554, 568, 595], "ζ = 1/2*": [39, 44, 75, 87, 91, 98, 107, 129, 130, 147, 158, 158, 168, 174, 176, 199, 208, 219, 242, 245, 245, 260, 262, 273, 278, 282, 300, 321, 325, 342, 350, 354, 361, 366, 386, 387, 392, 406, 407, 419, 429, 431, 435, 472, 500, 550, 574, 596], "ζ = 1": [68, 75, 75, 88, 91, 101, 118, 130, 133, 133, 149, 156, 166, 177, 188, 193, 206, 222, 237, 240, 241, 254, 264, 270, 276, 281, 308, 312, 341, 349, 353, 358, 362, 363, 373, 388, 398, 403, 408, 424, 428, 432, 436, 460, 504, 546, 578, 598]}, "(0, 0, ζ)": {"ζ = 0": [0, 0, 0, 87, 95, 101, 114, 122, 145, 153, 162, 170, 171, 171, 173, 198, 201, 212, 259, 260, 260, 262, 263, 265, 285, 285, 294, 315, 322, 335, 352, 352, 354, 367, 379, 387, 390, 403, 417, 420, 429, 433, 438, 474, 502, 545, 568, 568], "ζ = 1/4*": [49, 52, 77, 93, 104, 110, 116, 120, 124, 129, 150, 165, 166, 179, 181, 189, 199, 208, 256, 259, 260, 261, 269, 269, 285, 287, 302, 309, 321, 329, 334, 345, 358, 374, 375, 385, 389, 394, 411, 417, 436, 436, 440, 468, 512, 537, 568, 570], "ζ = 1/2": [81, 81, 94, 94, 103, 103, 127, 127, 135, 135, 149, 149, 150, 150, 183, 183, 201, 201, 252, 252, 257, 257, 273, 273, 286, 286, 315, 315, 332, 332, 347, 347, 352, 352, 373, 373, 377, 377, 408, 408, 440, 440, 461, 461, 519, 519, 570, 570]}}, "density_of_states": {"bin_width_cm-1": 40, "percent_of_modes": [0, 3, 10, 10, 9, 6, 11, 8, 9, 11, 9, 3, 1, 4, 4]}, "mean_frequency_cm-1": 284, "mean_frequency_by_element_cm-1": {"Na": 211, "Er": 145, "O": 390}, "debye_temperature_of_the_mean_frequency_K": 545, "widest_gap_cm-1": 14, "branch_groups": [{"branches": 44, "range_cm-1": [0, 486], "kinetic_energy_percent": {"O": 46, "Er": 27, "Na": 27}}, {"branches": 4, "range_cm-1": [500, 598], "kinetic_energy_percent": {"O": 96}}], "zero_point_energy_meV_per_atom": 52.8, "vibrational_free_energy_meV_per_atom": {"50 K": 53, "100 K": 51, "200 K": 40, "298 K": 20, "600 K": -78, "1000 K": -266}, "vibrational_entropy_J_per_K_mol_atoms": {"50 K": 1.5, "100 K": 5.7, "200 K": 15.1, "298 K": 22.9, "600 K": 38.7, "1000 K": 51.1}, "isochoric_heat_capacity_J_per_K_mol_atoms": {"50 K": 3.4, "100 K": 9.5, "200 K": 17.5, "298 K": 20.9, "600 K": 23.8, "1000 K": 24.5}, "isochoric_specific_heat_at_298_K_J_per_g_K": 0.377, "mean_on_site_force_constant_N_per_m": {"Na": 66, "Er": 261, "O": 152}, "rms_displacement_along_one_axis_at_298_K_Å": {"Na": 0.107, "Er": 0.063, "O": 0.075}, "rms_displacement_along_one_axis_at_0_K_Å": {"Na": 0.063, "Er": 0.029, "O": 0.055}, "rms_displacement_by_axis_at_298_K_Å": {"Na": {"a": 0.085, "b": 0.088, "c": 0.13}, "Er": {"a": 0.064, "b": 0.06, "c": 0.06}, "O": {"a": 0.074, "b": 0.073, "c": 0.076}}}, "ground_state": {"method": "r²SCAN", "program": "our DFT code", "energy_above_hull_meV_per_atom": 0, "magnetic_order_without_4f_moments": "none"}, "notes_on_the_results": {"notes": ["The zone's boundary is listed only where a wave doubles the cell. The softest mode there has 84% of its kinetic energy on Er and 11% on O, and moves the atoms mostly along c. Er moves furthest."]}, "run_times": {"this_property": ["Our DFT code, r²SCAN single point, 29 runs (16 atoms, 48 k-points): 22 to 31 s each on 4 vCPUs (AMD EPYC), summing to 13 min.", "Our DFT code, r²SCAN single point, 86 runs (32 atoms, 24 k-points): 11 to 52 s each on 16 vCPUs, summing to 22 min.", "Our DFT code, r²SCAN DFPT permittivity and Born charges with their ground state (16 atoms, 48 k-points, 576-point k-mesh for the field's response in a reduced basis): 3.2 min on 16 vCPUs (AMD EPYC).", "phonopy, phonon spectrum and thermal properties from given force constants (16 atoms): 7 s on 4 vCPUs (AMD EPYC).", "phonopy, phonon density of states from given force constants (16 atoms): 4 s on 4 vCPUs (AMD EPYC).", "phonopy, phonon dispersion from given force constants (16 atoms): 2 s on 4 vCPUs (AMD EPYC).", "Together these used 7.7 vCPU-hours."]}}